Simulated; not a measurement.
{"material": "amorphous SiO₂/largely crystalline HfO₂ with an oxide layer of 75% Mg and 25% Li", "family": "dipole layers between amorphous silica and largely crystalline hafnia", "design": {"dopant": "Mg", "codopant": "Li", "share": 25}, "added_cations_1e14_per_cm2": {"Li": 1.81, "Mg": 5.44}, "method": "Learned potentials made this structure. NEP89 quenched the two films, and PET-MAD relaxed them, and then, with every mass set to 25 u, melted the middle of the stack at 5000 K, held it at 3200 K for 4.5 ps, cooled it to 1400 K in 9 ps and then to 100 K, and relaxed it. r²SCAN at 500 eV (PAW, Γ point, dipole correction) then relaxed it for up to 12 steps, towards 0.12 eV/Å. Atoms tagged 0 stayed where the potentials put them, and those tagged 2 moved as one body. The undoped stacks' and crystalline oxides' values were calculated beforehand in the DFT code, with the same PAW files. A threshold shift is the vacuum step of a blank, which is the same stack with a layer of HfO₂, less this stack's.", "check_against_measurements": "This method missed its check: for six elements, differences between mean shifts were 0.32 V off, where 0.25 was allowed and predicting no change gives 0.44. That supports a large change's direction, and not its size. The other quantities are unchecked. No measured shift was compared for Li.", "limits": "There is no silicon channel, gate metal or fixed charge, and the layer was put at the interface by hand. The potentials have no explicit long-range electrostatics. PET-MAD's energies favour large dipoles more than r²SCAN's do, so it probably exaggerates differences between layers. The slab's free faces can set its gap. The melt's height is fixed by an assumed volume for each oxide, which the added thickness mostly repeats.", "note": "This is one small glass. Its step scatters from glass to glass by 0.6 to 1.2 V, depending on the layer, so only the mean of many is a prediction. A state's shares are as the DFT code divides it among the atoms, and another division would give other shares.", "zero_of_the_shifts": "The blank only adds HfO₂ to HfO₂, which should shift nothing, yet its vacuum step lies 0.26 ± 0.05 V from that of the stack with no layer, for an unknown cause. So the zero of these shifts is unsure by about that much, and those from the blank were mostly more negative than the measured ones.", "threshold_shift_of_all_cells_V": {"mean": -0.521, "standard_error": 0.086, "cells": 126, "mean_from_the_stack_with_no_layer": -0.262}, "r2SCAN": {"vacuum_step_hafnia_less_silica_eV": -0.642, "slab_gap_eV": 3.937, "highest_filled_state_shares": {"O": 0.93, "Si": 0.0, "Hf": 0.07, "Mg": 0.0, "Li": 0.0}, "lowest_empty_state_shares": {"O": 0.54, "Si": 0.0, "Hf": 0.45, "Mg": 0.01, "Li": 0.0}, "threshold_shift_V": -1.033, "largest_force_left_eV_per_angstrom": 0.095, "dopants": {"Li": {"effective_coordination_number": 3.92, "oxygen_bond_angstrom": 2.011, "share_of_its_oxygens_on_Si": 0.89, "share_of_its_oxygens_on_Hf": 0.33}, "Mg": {"effective_coordination_number": 3.79, "oxygen_bond_angstrom": 1.985, "share_of_its_oxygens_on_Si": 0.75, "share_of_its_oxygens_on_Hf": 0.35}}, "Si_O_Si_bridges": 40, "oxygens_on_one_Si": 16, "O_O_bonds": 0}, "structure_from_the_learned_potentials": {"cell_angstrom": [10.5, 10.5, 28.0], "elements": "O O O Si O O O Si Si Si O O O O Si O O O O O O O O O O Si Si O O O Si Si O Si O O Si O O O Si Si Si O Si O O Si O O O O O O O O Si O Si O O Si Si O Si O Si Si O Si O O O Hf O O Hf O O Hf O O O Hf O O Hf Hf Hf O O Hf Hf O O O Hf Hf O O O O O O O Hf O Hf Hf Hf O O O O O O O Hf O O Hf O O Hf O Hf O O O Hf Hf O Hf O O O O O O O O Hf Hf O Mg Mg O Li O O O O O Mg Mg O Li Mg Mg", "tags": "100111011010110110000010100110101110001000001010011100100010110000110111221221111112122221112211212222122111121212221111221121111111212112222121111111111111111", "positions_angstrom": [[3.157, 2.085, 12.86], [8.244, 7.063, 5.237], [1.873, 1.411, 7.056], [3.775, 7.162, 14.71], [0.789, 8.546, 12.193], [2.249, 6.164, 10.274], [1.326, 9.439, 7.325], [7.699, 5.98, 11.111], [10.373, 2.969, 9.619], [7.905, 9.722, 8.532], [5.118, 0.612, 11.756], [9.821, 8.393, 6.515], [9.12, 6.327, 11.647], [3.924, 4.28, 14.149], [4.308, 3.884, 6.446], [1.527, 3.355, 14.618], [5.977, 2.965, 9.962], [9.495, 9.501, 8.862], [7.973, 9.884, 5.322], [5.726, 4.216, 5.722], [7.394, 2.097, 5.589], [3.8, 10.243, 7.55], [7.733, 1.832, 11.52], [7.485, 3.846, 7.639], [7.475, 5.858, 9.49], [7.238, 3.66, 6.026], [0.405, 1.994, 6.806], [1.952, 4.439, 12.316], [7.12, 4.536, 11.784], [1.698, 5.361, 7.792], [5.513, 7.893, 12.407], [2.68, 9.256, 8.173], [3.792, 4.063, 10.558], [2.682, 3.504, 13.525], [1.346, 3.651, 9.778], [7.784, 0.582, 7.652], [1.443, 4.853, 6.262], [3.001, 4.612, 5.751], [5.677, 2.862, 12.753], [8.394, 4.509, 5.247], [8.338, 4.94, 8.497], [3.43, 1.327, 7.446], [1.965, 6.646, 8.731], [0.536, 7.417, 8.788], [4.68, 1.511, 12.985], [4.382, 4.26, 8.049], [9.284, 4.142, 9.534], [0.031, 8.687, 7.918], [7.431, 8.528, 7.494], [2.712, 9.609, 9.744], [4.892, 0.942, 14.512], [4.361, 8.454, 11.452], [0.649, 3.451, 6.169], [0.347, 5.81, 5.458], [6.861, 9.81, 9.762], [4.195, 2.248, 6.358], [9.213, 5.822, 5.774], [9.158, 5.789, 7.4], [6.637, 3.014, 11.437], [9.852, 1.128, 5.925], [4.82, 6.808, 13.438], [2.266, 4.551, 10.758], [8.248, 0.815, 6.098], [3.086, 7.684, 8.113], [8.273, 8.459, 6.079], [10.147, 2.132, 8.201], [0.077, 9.662, 13.125], [4.521, 3.295, 9.347], [3.798, 1.894, 8.918], [9.21, 1.675, 12.211], [9.511, 0.085, 12.28], [6.534, 6.989, 11.573], [9.104, 1.032, 20.487], [5.18, 9.868, 21.188], [2.704, 1.01, 16.664], [3.907, 2.726, 22.385], [5.38, 6.189, 20.875], [6.324, 9.296, 19.235], [9.388, 7.993, 19.866], [9.054, 4.027, 18.246], [7.502, 5.419, 17.513], [4.906, 5.929, 18.51], [10.095, 5.938, 14.54], [2.8, 7.751, 22.132], [9.242, 7.504, 16.838], [1.012, 4.402, 20.692], [5.274, 2.656, 20.845], [7.734, 0.989, 22.023], [0.342, 6.398, 20.675], [9.614, 8.754, 14.134], [5.356, 2.121, 18.545], [6.854, 0.639, 18.441], [2.56, 4.405, 21.995], [3.361, 9.706, 22.58], [8.844, 3.768, 20.212], [7.156, 6.83, 19.869], [10.442, 2.6, 20.952], [8.527, 5.865, 15.66], [5.979, 8.137, 21.677], [6.828, 5.976, 22.372], [3.766, 4.309, 20.35], [6.294, 4.374, 20.468], [4.388, 6.367, 15.965], [8.694, 9.51, 21.986], [1.106, 8.346, 21.222], [4.583, 1.955, 16.668], [8.115, 2.145, 17.705], [0.71, 7.134, 17.587], [5.631, 5.019, 16.656], [7.955, 7.61, 21.547], [5.632, 0.204, 16.902], [9.103, 2.659, 22.505], [6.259, 3.002, 15.927], [1.429, 2.735, 22.557], [1.53, 6.16, 22.436], [1.084, 0.743, 21.017], [9.187, 3.975, 16.147], [7.528, 7.954, 18.233], [7.801, 0.21, 15.256], [1.752, 5.672, 16.885], [10.191, 9.839, 20.424], [3.834, 7.779, 20.474], [0.495, 10.161, 18.636], [6.001, 9.586, 15.181], [6.118, 0.046, 22.763], [9.481, 9.518, 16.04], [2.275, 6.882, 14.292], [9.168, 2.299, 13.703], [6.796, 5.391, 14.89], [0.937, 1.214, 17.619], [3.132, 5.2, 18.502], [0.935, 8.863, 16.426], [7.866, 4.302, 21.87], [1.856, 6.727, 19.188], [6.397, 0.928, 20.458], [10.062, 5.713, 18.654], [6.759, 8.109, 16.322], [6.628, 2.741, 22.353], [9.258, 6.035, 21.883], [3.784, 0.93, 20.509], [3.985, 6.017, 22.394], [8.187, 2.2, 15.625], [2.659, 1.125, 22.156], [3.917, 3.857, 17.158], [2.44, 8.364, 11.245], [5.61, 4.865, 13.42], [0.279, 2.763, 18.672], [0.516, 1.832, 14.472], [4.007, 8.783, 15.025], [10.205, 2.225, 11.047], [6.325, 9.018, 13.247], [10.121, 1.051, 16.154], [8.393, 9.796, 17.809], [2.352, 9.848, 15.358], [10.245, 7.033, 12.982], [1.1, 0.037, 13.996], [7.033, 10.35, 11.639], [1.374, 5.277, 15.009], [4.81, 9.993, 10.212]]}, "structure_after_r2SCAN": {"cell_angstrom": [10.5, 10.5, 28.0], "elements": "O O O Si O O O Si Si Si O O O O Si O O O O O O O O O O Si Si O O O Si Si O Si O O Si O O O Si Si Si O Si O O Si O O O O O O O O Si O Si O O Si Si O Si O Si Si O Si O O O Hf O O Hf O O Hf O O O Hf O O Hf Hf Hf O O Hf Hf O O O Hf Hf O O O O O O O Hf O Hf Hf Hf O O O O O O O Hf O O Hf O O Hf O Hf O O O Hf Hf O Hf O O O O O O O O Hf Hf O Mg Mg O Li O O O O O Mg Mg O Li Mg Mg", "tags": "100111011010110110000010100110101110001000001010011100100010110000110111221221111112122221112211212222122111121212221111221121111111212112222121111111111111111", "positions_angstrom": [[3.118, 2.037, 12.698], [8.244, 7.063, 5.237], [1.873, 1.411, 7.056], [3.616, 7.081, 14.551], [0.752, 8.508, 12.085], [2.242, 6.144, 10.263], [1.326, 9.439, 7.325], [7.721, 5.92, 11.097], [10.382, 2.966, 9.608], [7.905, 9.722, 8.532], [5.107, 0.546, 11.681], [9.821, 8.393, 6.515], [9.139, 6.305, 11.607], [3.894, 4.166, 14.065], [4.308, 3.884, 6.446], [1.483, 3.24, 14.526], [5.982, 2.954, 9.902], [9.495, 9.501, 8.862], [7.973, 9.884, 5.322], [5.726, 4.216, 5.722], [7.394, 2.097, 5.589], [3.8, 10.243, 7.55], [7.725, 1.766, 11.4], [7.485, 3.846, 7.639], [7.463, 5.851, 9.477], [7.238, 3.66, 6.026], [0.405, 1.994, 6.806], [1.901, 4.396, 12.277], [7.167, 4.455, 11.735], [1.698, 5.361, 7.792], [5.46, 7.806, 12.321], [2.68, 9.256, 8.173], [3.802, 4.069, 10.56], [2.638, 3.412, 13.44], [1.364, 3.63, 9.742], [7.784, 0.582, 7.652], [1.443, 4.853, 6.262], [3.001, 4.612, 5.751], [5.664, 2.792, 12.668], [8.394, 4.509, 5.247], [8.338, 4.94, 8.497], [3.43, 1.327, 7.446], [1.965, 6.646, 8.731], [0.536, 7.417, 8.788], [4.632, 1.457, 12.883], [4.382, 4.26, 8.049], [9.302, 4.15, 9.523], [0.031, 8.687, 7.918], [7.431, 8.528, 7.494], [2.695, 9.629, 9.731], [4.782, 0.878, 14.405], [4.372, 8.376, 11.302], [0.649, 3.451, 6.169], [0.347, 5.81, 5.458], [6.861, 9.778, 9.753], [4.195, 2.248, 6.358], [9.213, 5.822, 5.774], [9.158, 5.789, 7.4], [6.646, 2.955, 11.372], [9.852, 1.128, 5.925], [4.678, 6.733, 13.298], [2.263, 4.537, 10.733], [8.248, 0.815, 6.098], [3.086, 7.684, 8.113], [8.273, 8.459, 6.079], [10.147, 2.132, 8.201], [0.015, 9.61, 13.011], [4.514, 3.294, 9.341], [3.798, 1.894, 8.918], [9.18, 1.61, 12.126], [9.443, 0.014, 12.15], [6.522, 6.867, 11.591], [8.908, 0.9, 20.335], [4.985, 9.736, 21.036], [2.57, 0.907, 16.563], [3.711, 2.594, 22.233], [5.184, 6.057, 20.723], [6.163, 9.16, 19.09], [9.186, 7.862, 19.705], [8.9, 3.91, 18.106], [7.34, 5.325, 17.36], [4.728, 5.82, 18.353], [9.986, 5.84, 14.458], [2.604, 7.62, 21.98], [9.108, 7.408, 16.703], [0.816, 4.27, 20.54], [5.078, 2.524, 20.693], [7.538, 0.857, 21.871], [0.147, 6.266, 20.523], [9.561, 8.697, 14.012], [5.208, 2.018, 18.408], [6.706, 0.512, 18.317], [2.364, 4.273, 21.843], [3.165, 9.574, 22.428], [8.651, 3.642, 20.059], [6.968, 6.687, 19.724], [10.246, 2.468, 20.8], [8.389, 5.767, 15.533], [5.783, 8.005, 21.525], [6.633, 5.844, 22.22], [3.57, 4.177, 20.198], [6.098, 4.242, 20.316], [4.205, 6.286, 15.813], [8.498, 9.378, 21.834], [0.91, 8.215, 21.07], [4.442, 1.868, 16.538], [7.963, 2.018, 17.568], [0.573, 7.051, 17.449], [5.462, 4.932, 16.49], [7.759, 7.479, 21.395], [5.472, 0.098, 16.785], [8.907, 2.527, 22.353], [6.125, 2.918, 15.808], [1.233, 2.603, 22.405], [1.334, 6.028, 22.284], [0.888, 0.611, 20.865], [9.035, 3.865, 16.014], [7.383, 7.818, 18.118], [7.665, 0.105, 15.145], [1.611, 5.592, 16.745], [9.995, 9.707, 20.272], [3.638, 7.647, 20.322], [0.325, 9.992, 18.488], [5.865, 9.487, 15.093], [5.922, -0.086, 22.611], [9.341, 9.417, 15.933], [2.124, 6.773, 14.092], [9.095, 2.205, 13.62], [6.661, 5.329, 14.746], [0.804, 1.066, 17.52], [2.964, 5.088, 18.365], [0.816, 8.771, 16.277], [7.67, 4.17, 21.718], [1.676, 6.601, 19.056], [6.201, 0.796, 20.306], [9.899, 5.593, 18.49], [6.627, 8.008, 16.181], [6.432, 2.609, 22.201], [9.063, 5.903, 21.731], [3.588, 0.798, 20.357], [3.789, 5.885, 22.242], [8.035, 2.098, 15.514], [2.463, 0.993, 22.004], [3.757, 3.755, 17.018], [2.444, 8.398, 11.234], [5.52, 4.813, 13.262], [0.111, 2.62, 18.539], [0.417, 1.754, 14.414], [3.86, 8.7, 14.859], [10.214, 2.211, 11.026], [6.251, 8.932, 13.165], [10.0, 0.935, 16.052], [8.239, 9.68, 17.694], [2.234, 9.79, 15.257], [10.313, 6.965, 12.943], [1.038, 0.006, 13.858], [7.056, 10.244, 11.623], [1.254, 5.16, 14.891], [4.837, 9.942, 10.142]]}, "run_times": ["melt and quench of 2 cells with the learned potential PET-MAD, 64 runs (159 atoms): 2,486 to 4,878 s each on 4 vCPUs (AMD EPYC, Intel Xeon).", "r²SCAN relaxation, 127 runs (159 atoms): 87 to 1,360 s each on 16 vCPUs (AMD EPYC, Intel Xeon).", "HSE06 single point, 4 runs (159 atoms): 569 to 758 s each on 16 vCPUs (Intel Xeon)."]}